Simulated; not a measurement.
{"material": "amorphous P₈Se₉₂", "nominal_atomic_percent": {"P": 8.0, "Se": 92.0}, "how_its_cells_were_made": "A learned potential (a NEP) cooled 6 melts of about 100 atoms (starting temperature 1200 K) at 0.7 K/ps, under 0.3 GPa, and another, PET-MAD, annealed them. VASP, in r²SCAN+rVV10 without spin, then relaxed each glass's atoms and volume at 0 K. The melts were cooled under a load, which was chosen to bring six trial glasses near their measured densities. So fast a quench leaves more disorder than a real glass has, and the composition may really crystallise or unmix.", "cell": "Number 3 of 6. One cell's values scatter about the glass's.", "atoms_in_the_cell": {"P": 8, "Se": 92}, "structure": {"method": "A learned potential's quench, last relaxed in r²SCAN+rVV10 by our DFT code.", "cubic_cell_side_angstrom": 14.609, "positions_angstrom": {"P": [[13.02, 4.07, 1.64], [5.51, 5.01, 9.52], [12.66, 11.19, 12.95], [2.86, 8.95, 6.95], [12.59, 7.92, 1.59], [10.09, 7.94, 8.55], [10.71, 11.17, 9.87], [5.75, 3.22, 1.32]], "Se": [[11.54, 1.43, 14.21], [14.29, 12.6, 7.31], [7.15, 4.76, 6.6], [0.39, 8.87, 11.46], [1.22, 12.05, 13.17], [9.32, 14.29, 8.44], [14.38, 10.68, 5.96], [9.2, 9.36, 12.2], [10.19, 3.93, 4.52], [4.08, 0.51, 11.87], [1.24, 7.31, 0.57], [6.32, 12.51, 13.11], [1.13, 4.12, 13.74], [11.8, 9.45, 8.8], [7.18, 1.27, 4.61], [0.88, 1.84, 13.21], [2.94, 0.84, 8.37], [11.72, 12.81, 3.38], [4.82, 7.01, 9.38], [8.7, 3.48, 7.81], [1.99, 4.69, 5.12], [8.09, 6.31, 13.48], [13.0, 3.05, 10.66], [2.03, 10.42, 5.42], [10.45, 12.28, 7.9], [1.94, 13.19, 2.88], [4.58, 7.29, 13.6], [12.06, 3.73, 14.19], [6.42, 12.73, 6.58], [10.46, 10.74, 1.09], [3.0, 10.0, 8.98], [10.46, 8.39, 0.78], [4.88, 11.0, 2.56], [13.65, 7.41, 14.27], [11.91, 6.51, 11.11], [7.48, 4.51, 10.3], [8.21, 9.37, 6.23], [14.28, 14.27, 5.68], [0.76, 10.31, 9.66], [9.44, 3.1, 2.44], [13.4, 9.3, 2.92], [7.96, 1.22, 12.65], [8.42, 7.23, 11.34], [2.82, 5.75, 7.1], [2.12, 9.47, 0.55], [3.7, 7.34, 3.69], [6.69, 7.74, 0.03], [14.26, 6.73, 10.83], [4.32, 3.53, 3.08], [0.13, 1.74, 9.59], [9.88, 7.66, 6.29], [4.36, 12.79, 11.81], [7.7, 4.42, 1.65], [0.45, 13.64, 11.63], [0.67, 4.23, 1.45], [11.25, 6.0, 8.94], [4.02, 5.73, 2.05], [9.61, 2.15, 5.95], [7.94, 13.61, 11.83], [2.9, 0.88, 13.9], [3.42, 12.38, 1.21], [12.97, 12.56, 11.05], [13.93, 12.19, 14.54], [5.14, 3.98, 14.06], [5.49, 12.8, 8.73], [5.21, 0.45, 3.32], [12.02, 14.49, 5.03], [10.97, 1.31, 8.66], [7.06, 11.4, 1.87], [3.16, 13.11, 8.36], [4.24, 3.76, 10.95], [2.14, 4.75, 10.74], [11.34, 1.49, 11.04], [9.9, 11.67, 4.34], [8.56, 10.6, 10.31], [6.12, 8.42, 6.39], [6.04, 0.96, 1.21], [6.28, 0.55, 6.59], [1.18, 3.7, 8.83], [9.23, 1.12, 0.02], [10.63, 11.97, 13.68], [3.63, 9.38, 13.29], [1.62, 0.88, 2.46], [13.96, 0.82, 1.67], [5.81, 8.34, 3.99], [5.22, 3.82, 7.52], [8.04, 12.85, 3.52], [12.7, 2.24, 3.07], [12.23, 5.88, 2.77], [1.19, 7.5, 7.34], [2.86, 1.29, 6.01], [0.98, 2.68, 5.76]]}}, "density": {"method": "The volume that VASP's r²SCAN+rVV10 gave after the learned potential's quench.", "known_error": "It was about 4% under the measured density in 32 chalcogenide glasses and films.", "g_per_cm3": 4.0}, "thermal_conductivity": {"method": "Calculated by the harmonic theory of Allen and Feldman, in r²SCAN+rVV10 without spin, by our plane-wave PAW DFT code. That relaxed the cell's atoms again at its volume, to 0.003 eV/Å, and found its force constants by perturbation theory, at 300 eV and Γ. They were interpolated to 4×4×4 wavevectors, with the long-ranged forces of the Born charges. A mode's diffusivity sums its couplings to the others by the heat flux, and we gave that sum's delta function a Gaussian's standard deviation of 0.36 meV, which is four spacings of the lower half of the modes. The modes have Bose–Einstein statistics, and the structure is frozen at every temperature. Anharmonicity, the long free paths of sound waves, any electrons' heat and a film's interfaces are left out.", "known_error": "It usually reads low, and it failed its check on changes. For about 35 chalcogenide glasses and films at room temperature, it gave a median of about 0.75 of the measured value, and 0.6 to 1.15 for eight in ten. Most bulk selenides read about 0.7, as did Ge₂Sb₂Te₅, the best-measured film, while one laboratory's films and two Te-rich glasses mostly read high. It followed the changes among bulk Ge–Ga–Se glasses, but among like tellurides it did worse than assuming none. Other temperatures are unchecked, and many such glasses soften or crystallise below 600 K.", "at_300_k_w_per_m_k": 0.134, "along_x_y_and_z_at_300_k_w_per_m_k": [0.159, 0.133, 0.11], "by_temperature_w_per_m_k": {"100 K": 0.124, "150 K": 0.13, "200 K": 0.132, "250 K": 0.133, "300 K": 0.134, "400 K": 0.135, "500 K": 0.135, "600 K": 0.135}}, "dielectric_response": {"method": "Perturbation theory in r²SCAN+rVV10 by our DFT code, on one shifted k-point, with the ions' part from the harmonic modes at Γ. One soft mode can dominate that part in a cell.", "known_error": "These weren't checked against measurements, and defect levels in a quenched cell's gap can inflate them. In 99 chalcogenide cells the electronic constant was a median 6% above that of a method in VASP, and the static one 9%.", "electronic_dielectric_constant": 7.43, "static_dielectric_constant": 9.76, "mean_born_charges_e": {"P": 1.68, "Se": -0.15}}, "run_times": ["r²SCAN+rVV10 relaxation, perturbation theory with a field and Allen–Feldman sums in our DFT code (100 atoms): 1,024 s on 16 vCPUs (AMD EPYC)."]}